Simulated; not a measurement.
{"formula": "Ca2ZrSnN4", "space_group": "P2/m", "property": "spin–orbit splittings at the band edges", "method": {"name": "r²SCAN with spin–orbit coupling", "program": "dft", "known_error": "In our tests on 11 semiconductors with no atom heavier than tellurium, r²SCAN's split-off energies were typically 5% under the measured ones (in Carrier and Wei, arXiv:cond-mat/0403409), while its gaps are usually too narrow, and its spin splittings have had only one test against measurement (Sakano et al., arXiv:1205.3005)."}, "notes": ["The bands, and so the gap, were made self-consistent with spin–orbit coupling, with no atom moved.", "The crystal has an inversion, which with time reversal keeps every level twofold, so no band's spins are split.", "Coordinates of k are in the reciprocal axes of the conventional cell.", "The remaining notes are on the crystal's structure and ground state.", "The gap in r²SCAN is typically 20 to 30% too narrow, by our tests."], "values": {"r²SCAN_gap_without_the_coupling_eV": 1.47, "r²SCAN_gap_with_the_coupling_eV": 1.47, "valence_top_at": "Γ", "conduction_bottom_at": "zone-boundary point k = (0.5, 0.5, −0.5)", "valence_spin_splitting_meV": 0, "valence_spin_splitting_coefficient_α_eV_Å": 0, "conduction_spin_splitting_meV": 0, "conduction_spin_splitting_coefficient_α_eV_Å": 0}, "structure": {"cell": {"a": 5.753, "b": 3.295, "c": 5.936, "beta": 109.8}, "sites": [["Ca", "1a", 0, 0, 0], ["Ca", "1e", 0.5, 0.5, 0], ["Zr", "1f", 0, 0.5, 0.5], ["Sn", "1g", 0.5, 0, 0.5], ["N", "2m", 0.2312, 0, 0.7209], ["N", "2n", 0.2628, 0.5, 0.2844]], "relaxed_in": "r²SCAN", "starting_structure": "a calculated one from the Alexandria database"}, "ground_state": {"method": "r²SCAN", "program": "dft", "energy_above_hull_meV_per_atom": 51, "magnetic_order": "none"}, "notes_on_the_results": {"notes": ["Without the coupling, the valence edge at Γ has three levels within 205 meV. With it, the second pair of levels there lies 69 meV lower than the first, and the third 214 meV lower. The closest fit to one threefold level has a split-off energy of 54 meV. That doesn't count as a value, since unrelated levels can fit an energy so far under their spread by chance.", "Without the coupling, the conduction edge isn't a threefold level that lies clear of the other bands, so it gets no split-off energy."]}, "run_times": {"this_property": ["r²SCAN+SOC single point with band energies (8 atoms, 96 k-points, with a search for the band edges over many further k-points): 11 s on 16 vCPUs (Intel Xeon)."]}}